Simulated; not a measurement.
{"formula": "La3Cr2AmV2O12", "space_group": "P2", "property": "effective masses", "method": {"name": "r²SCAN+U without spin–orbit coupling or phonons, as the bare bands' conductivity masses, averaged over each edge's carriers at 300 K", "program": "The DFT code and BoltzTraP2 26.3.1"}, "notes": ["A carrier's mass is the harmonic mean over directions.", "The distance to the next band is the least at one k-point, among the states within 0.1 eV of the edge.", "The moments are held in their order, which a real crystal may have lost at 300 K. Another order, even of nearly the same energy, can halve or double a heavy mass.", "Values are capped at 50 mₑ. A heavier mass is only rough, and the interpolation's noise can make it far too light.", "These masses can depend strongly on the U, and with the same U two codes differed by a quarter in one of our tests. Real carriers in such a crystal may hop as small polarons, which are left out.", "In reality an actinide's 5f bands are much changed by spin–orbit coupling and by correlation, which are left out, so the figures for any edge that is made of them are only a rough guide.", "The remaining notes are on the crystal's structure and ground state.", "Nearly all the compounds of Am from which the hull is built are copies of like elements' compounds, so a missing competing phase is likelier than usual.", "A partly filled 5f shell has several states in r²SCAN, and a calculation can end in one that is up to 0.1 eV per atom above the lowest, with another gap and another ranking of the magnetic orders. An order of the 5f electrons can distort a crystal far more here than it really does: in our tests it strained a cubic one by 3.5%. In our tests against measurement, r²SCAN bound trivalent americium too weakly, by about 0.8 eV for each Am atom, and tetravalent by 0.4. So it can make americium divalent where it really isn't.", "The ground state's moments on americium are the spins alone, without the orbital moments that spin–orbit coupling brings. In trivalent americium, the usual kind, the orbital moment cancels the spin, so americium may really have no moment.", "r²SCAN puts the filled 5f levels of americium too high and the empty ones too low, so the real gap may be much wider than r²SCAN's, as it was by 1.5 to 2 eV in our tests of three dioxides.", "r²SCAN+U can choose the wrong magnetic order, or give one to a crystal that really has none."], "caution": "Some of these results are doubtful; see the notes after them.", "values": {"electron_mass_mₑ": 42, "electron_masses_by_direction_mₑ": {"at 11° from the normal to the ab plane": 20, "at 11° from a": "over 50", "along b": "over 50"}, "electron_density_of_states_mass_mₑ": 14, "effective_density_of_conduction_states_at_300_K_per_cm3": 1.4e+21, "distance_to_the_next_conduction_band_of_its_spin_eV": 0.52, "hole_mass_mₑ": 9.3, "hole_masses_by_direction_mₑ": {"at 12° from a": 4.2, "at 12° from the normal to the ab plane": 14, "along b": "over 50"}, "hole_density_of_states_mass_mₑ": 9.3, "effective_density_of_valence_states_at_300_K_per_cm3": 7.1e+20, "distance_to_the_next_valence_band_of_its_spin_eV": 0.02}, "structure": {"cell": {"a": 3.941, "b": 7.788, "c": 7.687, "beta": 90.01}, "sites": [["La", "1a", 0, 0, 0], ["La", "1a", 0, 0.4935, 0], ["La", "1b", 0, 0.9938, 0.5], ["Cr", "2e", 0.4984, 0.2441, 0.7481], ["Am", "1b", 0, 0.4857, 0.5], ["V", "2e", 0.4985, 0.7415, 0.7478], ["O", "1c", 0.5, 0.2961, 0], ["O", "1c", 0.5, 0.6937, 0], ["O", "1d", 0.5, 0.1888, 0.5], ["O", "1d", 0.5, 0.795, 0.5], ["O", "2e", 0.001, 0.741, 0.2502], ["O", "2e", 0.0015, 0.246, 0.2517], ["O", "2e", 0.4945, 0.4899, 0.6919], ["O", "2e", 0.4997, 0.9966, 0.1999]], "relaxed_in": "r²SCAN+U (U = 1 eV on Cr and 1 eV on V)", "starting_structure": "a guess, made by putting other elements into another crystal's structure, with its cell estimated from like compounds, by learned potentials and a fit to DFT's volumes"}, "ground_state": {"method": "r²SCAN+U", "program": "dft", "energy_above_hull_meV_per_atom": 31, "magnetic_order": "antiferromagnetic"}, "notes_on_the_results": {"notes": ["Electrons: 20.0 mₑ at 11° from the normal to the ab plane, 56 at 11° from a and 280 along b, with a harmonic mean of 42.1. Their density-of-states mass, with all bands and valleys, is 14.4 mₑ. At the edge's own wavevector, the next band of its spin lies 0.89 eV higher. Among the states within 0.1 eV of the edge, that vertical distance falls to about 0.52 eV.", "Holes: 4.17 mₑ at 12° from a, 13.9 at 12° from the normal to the ab plane and 110 along b, with a harmonic mean of 9.35. Their density-of-states mass, with all bands and valleys, is 9.27 mₑ. At the edge's own wavevector, the next band of its spin lies 0.14 eV lower. Among the states within 0.1 eV of the edge, that vertical distance falls to about 0.02 eV.", "The gap of these bands, 0.41 eV, is well under HSE06's, 1.95, so their edges may be other states than the real ones, or have other shapes.", "The real crystal may be a metal, without these band edges.", "The magnetic cell is twice as large as the crystal's primitive cell. That folds the bands, so the next band can be the same one, brought from another wavevector.", "The remaining notes are on the crystal's structure and ground state.", "The crystal's structure is within 0.1 Å of space group Pmm2.", "The crystal's relaxation began in space group Pmm2 with 20 atoms in the primitive cell, and didn't keep that symmetry.", "The ground state's band edges weren't searched for again with spin–orbit coupling, so its gap with that may be too wide."], "on_the_method": {"known_error": "We have no test on magnets or on bands as narrow as its electrons' and holes', whose masses depend strongly on the functional and the U, and whose real carriers often hop as small polarons."}}, "run_times": {"this_property": ["r²SCAN+U single point with band energies, 5 runs (40 atoms, 96 k-points, spin-polarised): from 5.8 min (bands at 40 k-points) to 25 min (bands at 320 k-points) on 16 vCPUs (Intel Xeon), summing to 72 min.", "BoltzTraP2, band interpolation and Boltzmann transport (40 atoms, 10 bands, 311 irreducible k-points): 4 s on 4 vCPUs (AMD EPYC).", "Together these used 19 vCPU-hours."]}}